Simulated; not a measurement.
{"formula": "Cu2Si", "space_group": "P-62m", "property": "optical response and colour of a metal", "method": {"name": "r²SCAN", "program": "dft", "known_error": "In our tests on 21 metals, its reflectance near 633 nm missed the measured one by 4 percentage points in the median, but by 19 to 28 in copper, TiN and AuAl₂, and in an earlier test by 38 in VN."}, "notes": ["The spectrum is that of independent particles, without local fields or spin–orbit coupling. The free electrons' damping isn't calculated, but taken as 0.1 eV. The transitions between bands are smeared by 0.1 eV, and their lifetimes, which would smooth peaks and dips, are left out.", "A reflectance is a flat surface's at normal incidence, and the colour is that of its mirror reflection in daylight. They and ε are means over polarisations. The film is free-standing and has that mean ε, and the sunlight is AM1.5G. The sphere is far smaller than the wavelength, and a value for a range is a mean over photon energy. The dip is the lowest clear local minimum from 390 to 750 nm, and its place is only rough.", "r²SCAN puts the filled d bands of Cu too high, so any transitions from them begin too low, in a true metal by some tenths of an eV.", "The lowest plasmon is taken as the first energy at which ε₁ rises through zero with an ε₂ under 2, or under 5 if that zero is sharp. The strongest peak of energy loss can lie far higher. Over 8 eV ε₁ often grazes zero, so the plasmon can be many eV wide, and another zero could have counted. Its energy hasn't been tested against measurement."], "values": {"unscreened_plasma_energy_of_free_electrons_eV": 5.05, "least_unscreened_plasma_energy_over_polarisations_eV": 4.9, "polarisation_of_plasmon_and_onset": "none, as they are those of the mean ε", "lowest_plasmon_eV": 17.81, "interband_onset_eV": null, "reflectance_percent": {"450 nm": 63, "550 nm": 61, "633 nm": 59, "650 nm": 60}, "permittivity_at_633_nm": {"ε1": -3.8, "ε2": 21}, "dip_in_reflectance": {"wavelength_nm": 610, "reflectance_percent": 58}, "interband_ε2": {"0.5 eV": 134, "0.75 eV": 75, "1 eV": 43, "1.25 eV": 32, "1.5 eV": 24, "2 eV": 21, "3 eV": 18, "5 eV": 7.6}, "plasmonic_quality_−ε1/ε2_at_633_nm": 0.18, "colour_CIELAB": {"L*": 82, "a*": -1, "b*": -2, "C*": 2}, "sunlight_absorbed_by_an_opaque_piece_percent": 32, "daylight_through_a_10_nm_film_percent": 19, "width_of_hyperbolic_range_eV": 0.0, "absorption_of_a_small_sphere_in_water_um2_per_um3": {"400 to 700 nm": 12, "700 to 1350 nm": 4.2}, "mean_interband_ε2_from_800_to_2500_nm": 56}, "structure": {"cell": {"a": 6.891, "c": 2.636}, "sites": [["Cu", "3f", 0.3697, 0, 0], ["Cu", "3g", 0.7018, 0, 0.5], ["Si", "1a", 0, 0, 0], ["Si", "2d", "1/3", "2/3", 0.5]], "relaxed_in": "r²SCAN", "starting_structure": "a calculated one from the Alexandria database"}, "ground_state": {"method": "r²SCAN", "program": "dft", "energy_above_hull_meV_per_atom": 96, "magnetic_order": "none"}, "notes_on_the_results": {"notes": ["The DFT code found the electrons' ground state again for the spectrum, with its own PAW datasets, at the structure that an earlier build had relaxed. The spectrum's ε₁ includes, at each photon energy, the part from the empty bands above those that are summed, and from the atoms' cores where their datasets allow that.", "The free electrons' plasma energy is 5.05 eV (4.9 across c and 5.3 along c). With the transitions between bands, the lowest plasmon lies at 17.81 eV, where the mean ε₁ rises through zero and ε₂, with the free electrons' part, is 0.74.", "The mean ε₂ of the transitions between bands is already over 1 at 0.3 eV, the lowest energy that is looked at, so no onset is given. A clear window, in which it stays under 1 just above the plasmon, is looked for only where the plasmon lies under 5 eV.", "At 633 nm, by axis, ε is 1.3 + 22i across c and −14 + 20i along c. Depending on the polarisation, it reflects 54% across c and 70% along c, a contrast of 16 points.", "The absorption of a small sphere of it in water has no strong, clear peak between 0.5 and 5 eV, but rises to 66 μm² per μm³ by 5 eV. The sphere's plasmon needs ε₁ near −3.5 and a small ε₂.", "From 1.87 eV to 2.41 eV, ε₁ is negative for one polarisation and positive for another, and that is the widest of several such stretches. But to count as hyperbolic it has to be larger in size than ε₂ in both, and no such range is 0.05 eV wide. Within that stretch it comes nearest at 2.19 eV, where ε is 3.1 + 24i across c and −15 + 22i along c."]}, "run_times": {"this_property": ["r²SCAN single point with independent-particle optics (9 atoms, 784 k-points, 37 empty bands, k·p interpolation between the k-points): 19 s on 16 vCPUs (Intel Xeon)."]}}